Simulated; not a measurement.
{"formula": "K4CePa3N8", "space_group": "R-3m", "property": "band gap", "method": {"name": "HSE06, without phonons or spin–orbit coupling", "program": "dft", "known_error": "We have no test on such magnets, and in our tests on 44 magnetic insulators of 3d metals HSE06 missed the measured gap by 0.7 eV on average."}, "notes": ["Whether the gap is direct is left open, since the calculated cell is nearly 4 copies of a smaller one, whose bands it folds together.", "HSE06 with spin–orbit coupling isn't set up here for magnets.", "Spin–orbit coupling, which is left out, may change this gap.", "The remaining notes are on the crystal's structure and ground state.", "Few compounds of Pa have been made, so a missing competing phase is likelier than usual.", "r²SCAN leaves the 4f electron of trivalent Ce at the Fermi level, which can make an insulator a metal. A partly filled 4f shell has several states in r²SCAN, and a calculation can end in one that is up to 0.1 eV per atom above the lowest."], "caution": "The crystal's structure or ground state is in some doubt; see the notes after the results.", "structure": {"cell": {"a": 7.184, "c": 19.182}, "sites": [["K", "3a", 0, 0, 0], ["K", "9e", 0.5, 0, 0], ["Ce", "3b", 0, 0, 0.5], ["Pa", "9d", 0.5, 0, 0.5], ["N", "6c", 0, 0, 0.2224], ["N", "18h", 0.1611, 0.8389, 0.1119]], "relaxed_in": "r²SCAN", "starting_structure": "a calculated one from the Alexandria database"}, "values": {"band_gap_eV": 0.11, "gap_type": null, "least_direct_gap_eV": null, "band_gap_with_spin_orbit_eV": null, "sizes_of_the_largest_moments_within_atomic_spheres_μB": {"N": 0.14, "Ce": 0.13}}, "ground_state": {"method": "r²SCAN", "program": "dft", "energy_above_hull_meV_per_atom": 68, "band_gap_eV": 0.0, "band_gap_with_spin_orbit_eV": 0.0, "magnetic_order": "ferromagnetic", "kind_of_order_is_decided_in_this_method": false}, "notes_on_the_results": {"notes": ["The remaining notes are on the crystal's structure and ground state.", "The magnetic order is undecided, since a rougher run with opposed spins, which are slight within the atomic spheres, ended near or below parallel spins and wasn't followed up. DFT often gives a metal weak moments that the real one lacks, so this one's may not be real.", "The ground state's Fermi level lies about 0.2 eV below a gap of about 1.5 eV, with 1 hole between them for every 16 atoms. DFT can miss strong correlation in the 5f bands of protactinium, so the real states at the Fermi level may be quite different.", "The moments vanish in a run with spin–orbit coupling, so the magnetic order that is given may exist only without it."]}, "run_times": {"this_property": ["HSE06 single point with band energies, 2 runs (16 atoms, 4×4×4 k-mesh, bands at 3 k-points, spin-polarised): 5.3 to 5.4 min each on 16 vCPUs (Intel Xeon).", "PBEsol+U single point (16 atoms, 2×2×2 k-mesh, spin-polarised): 23 s on 4 vCPUs (Intel Xeon).", "HSE06 single point (16 atoms, 4×4×4 k-mesh, spin-polarised): 3.5 min on 16 vCPUs (Intel Xeon).", "Together these used 3.8 vCPU-hours."]}}